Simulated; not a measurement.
{"material": "amorphous Be₀.₉Zr₀.₁O₁.₁ on GaN", "family": "amorphous insulators on GaN and silicon carbide", "design": {"channel": "GaN", "host": "Be", "guest": "Zr", "share": 0.1, "nitrogen": 0}, "what": "one periodic stack of amorphous Be₀.₉Zr₀.₁O₁.₁ and GaN(0001), with two interfaces", "formula": "Be63Ga120Zr7H18N120O86", "method": "Quenched from the melt with the learned potential PET-MAD, and partly relaxed in r²SCAN with the channel's inner planes held. The barriers use this stack's line-up, HSE06 edges for the channel, and dielectric-dependent PBE0 edges for the vibrating glass. The channel is two mirrored halves, whose backs are capped with hydrogen and face each other across a gap.", "check_against_measurements": {"summary": "Barriers for holes were compared with 18 photoemission values from three groups, mostly of simple oxides on GaN. A change of insulator within one group's values was 0.63 eV off, against 1.03 eV for predicting no change, but among the metal oxides alone it was hardly better than predicting no change. Barriers for electrons failed the same check (1.6 eV off, no better than no change), and oxynitrides, the interface's own dipole and the other properties are unchecked.", "properties": {"barrier for holes": {"bar": "missed, with an error in a change of 0.63 eV, where 0.5 was allowed and predicting no change gives 1.03", "least_change_taken_as_resolved": "0.65 eV"}}, "failed": {"barrier for electrons": "an error in a change of 1.63 eV, against a bar of 0.50 and 1.60 for predicting no change"}}, "known_limit": "Against 12 measured cases on GaN and SiC, ten of this method's conduction edges were within about 0.8 eV, as often high as low. MgO's was about 3 eV too low, and that of an oxide of Al and Ti 1.5 eV too high. So a change in the barrier for electrons between insulators was no better than predicting none.", "caveats": ["By our own rule, a cell is partly crystallised if its cations' strongest Bragg peak is over half a perfect crystal's. Glassy ones have 0.15 to 0.4 of it, and some lie between.", "The hybrid's gaps of these glasses can miss those of real films by about 2 eV either way. Silica's is 9.9 eV against a measured 8.9 (Afanas'ev and Stesmans, 2000), and MgO's barriers on GaN are 2.3 eV for holes and 0.1 for electrons, against a measured 1.2 and 2.8 (Supardan and colleagues, 2019)."], "quench_ps": 13.8, "partly_crystallised": false, "strongest_bragg_peak_of_the_cations": 0.135, "barriers_ev": {"electrons": 3.03, "holes": 1.423}, "r2scan_gap_at_one_k_point_ev": 2.339, "largest_force_left_ev_angstrom": 0.104, "structure_from_learned_potential": {"lattice_angstrom": [[9.567, 5.524, 0.0], [-9.567, 5.524, 0.0], [0.0, 0.0, 44.62]], "sites_fractional": [["Ga", 0.9976, 0.505, 0.6305], ["Ga", 0.1694, 0.8372, 0.6258], ["Ga", 0.0014, 0.0003, 0.6298], ["Ga", 0.1619, 0.3367, 0.6305], ["Ga", 0.3407, 0.6713, 0.6304], ["Ga", 0.3453, 0.1665, 0.6315], ["Ga", 0.4985, 0.5, 0.6271], ["Ga", 0.6672, 0.8304, 0.6268], ["Ga", 0.5022, 0.0003, 0.6277], ["Ga", 0.6668, 0.3398, 0.6285], ["Ga", 0.8301, 0.6694, 0.6235], ["Ga", 0.8296, 0.1751, 0.6319], ["N", 0.1695, 0.6669, 0.6161], ["N", 0.3373, 0.0014, 0.6133], ["N", 0.1726, 0.1701, 0.6181], ["N", 0.33, 0.5002, 0.6154], ["N", 0.5014, 0.8343, 0.6134], ["N", 0.4997, 0.333, 0.6136], ["N", 0.6601, 0.6654, 0.6109], ["N", 0.8355, 0.0076, 0.6167], ["N", 0.6659, 0.1712, 0.6153], ["N", 0.8339, 0.5016, 0.6132], ["N", 0.0016, 0.8368, 0.6128], ["N", 0.9951, 0.336, 0.6152], ["Ga", 0.167, 0.6657, 0.5713], ["Ga", 0.3345, 0.0012, 0.5701], ["Ga", 0.1685, 0.1676, 0.5722], ["Ga", 0.3328, 0.5001, 0.5711], ["Ga", 0.4996, 0.8328, 0.5703], ["Ga", 0.4999, 0.3328, 0.5705], ["Ga", 0.665, 0.6663, 0.5688], ["Ga", 0.834, 0.0019, 0.5716], ["Ga", 0.6672, 0.1675, 0.571], ["Ga", 0.8336, 0.4992, 0.5701], ["Ga", 0.0005, 0.8344, 0.5697], ["Ga", 0.9988, 0.3334, 0.5714], ["N", 0.0, 0.5, 0.5563], ["N", 0.1667, 0.8333, 0.5563], ["N", 0.0, 0.0, 0.5563], ["N", 0.1667, 0.3333, 0.5563], ["N", 0.3333, 0.6667, 0.5563], ["N", 0.3333, 0.1667, 0.5563], ["N", 0.5, 0.5, 0.5563], ["N", 0.6667, 0.8333, 0.5563], ["N", 0.5, 0.0, 0.5563], ["N", 0.6667, 0.3333, 0.5563], ["N", 0.8333, 0.6667, 0.5563], ["N", 0.8333, 0.1667, 0.5563], ["Ga", 0.0, 0.5, 0.5124], ["Ga", 0.1667, 0.8333, 0.5124], ["Ga", 0.0, 0.0, 0.5124], ["Ga", 0.1667, 0.3333, 0.5124], ["Ga", 0.3333, 0.6667, 0.5124], ["Ga", 0.3333, 0.1667, 0.5124], ["Ga", 0.5, 0.5, 0.5124], ["Ga", 0.6667, 0.8333, 0.5124], ["Ga", 0.5, 0.0, 0.5124], ["Ga", 0.6667, 0.3333, 0.5124], ["Ga", 0.8333, 0.6667, 0.5124], ["Ga", 0.8333, 0.1667, 0.5124], ["N", 0.1667, 0.6667, 0.4981], ["N", 0.3333, 1.0, 0.4981], ["N", 0.1667, 0.1667, 0.4981], ["N", 0.3333, 0.5, 0.4981], ["N", 0.5, 0.8333, 0.4981], ["N", 0.5, 0.3333, 0.4981], ["N", 0.6667, 0.6667, 0.4981], ["N", 0.8333, 1.0, 0.4981], ["N", 0.6667, 0.1667, 0.4981], ["N", 0.8333, 0.5, 0.4981], ["N", 0.0, 0.8333, 0.4981], ["N", 1.0, 0.3333, 0.4981], ["Ga", 0.1667, 0.6667, 0.4542], ["Ga", 0.3333, 1.0, 0.4542], ["Ga", 0.1667, 0.1667, 0.4542], ["Ga", 0.3333, 0.5, 0.4542], ["Ga", 0.5, 0.8333, 0.4542], ["Ga", 0.5, 0.3333, 0.4542], ["Ga", 0.6667, 0.6667, 0.4542], ["Ga", 0.8333, 1.0, 0.4542], ["Ga", 0.6667, 0.1667, 0.4542], ["Ga", 0.8333, 0.5, 0.4542], ["Ga", 0.0, 0.8333, 0.4542], ["Ga", 1.0, 0.3333, 0.4542], ["N", 0.0, 0.5, 0.4398], ["N", 0.1667, 0.8333, 0.4398], ["N", 0.0, 0.0, 0.4398], ["N", 0.1667, 0.3333, 0.4398], ["N", 0.3333, 0.6667, 0.4398], ["N", 0.3333, 0.1667, 0.4398], ["N", 0.5, 0.5, 0.4398], ["N", 0.6667, 0.8333, 0.4398], ["N", 0.5, 0.0, 0.4398], ["N", 0.6667, 0.3333, 0.4398], ["N", 0.8333, 0.6667, 0.4398], ["N", 0.8333, 0.1667, 0.4398], ["Ga", 0.0, 0.5, 0.396], ["Ga", 0.1667, 0.8333, 0.396], ["Ga", 0.0, 0.0, 0.396], ["Ga", 0.1667, 0.3333, 0.396], ["Ga", 0.3333, 0.6667, 0.396], ["Ga", 0.3333, 0.1667, 0.396], ["Ga", 0.5, 0.5, 0.396], ["Ga", 0.6667, 0.8333, 0.396], ["Ga", 0.5, 0.0, 0.396], ["Ga", 0.6667, 0.3333, 0.396], ["Ga", 0.8333, 0.6667, 0.396], ["Ga", 0.8333, 0.1667, 0.396], ["N", 0.1667, 0.6667, 0.3816], ["N", 0.3333, 1.0, 0.3816], ["N", 0.1667, 0.1667, 0.3816], ["N", 0.3333, 0.5, 0.3816], ["N", 0.5, 0.8333, 0.3816], ["N", 0.5, 0.3333, 0.3816], ["N", 0.6667, 0.6667, 0.3816], ["N", 0.8333, 1.0, 0.3816], ["N", 0.6667, 0.1667, 0.3816], ["N", 0.8333, 0.5, 0.3816], ["N", 0.0, 0.8333, 0.3816], ["N", 1.0, 0.3333, 0.3816], ["H", 0.3333, 1.0, 0.3588], ["H", 0.1667, 0.1667, 0.3588], ["H", 0.3333, 0.5, 0.3588], ["H", 0.5, 0.8333, 0.3588], ["H", 0.6667, 0.6667, 0.3588], ["H", 0.6667, 0.1667, 0.3588], ["H", 0.8333, 0.5, 0.3588], ["H", 0.0, 0.8333, 0.3588], ["H", 1.0, 0.3333, 0.3588], ["Ga", 0.0097, 0.5037, 0.9977], ["Ga", 0.1594, 0.8301, 0.9994], ["Ga", 0.0026, 0.0023, 0.9997], ["Ga", 0.1637, 0.3324, 0.0024], ["Ga", 0.3296, 0.6712, 0.9991], ["Ga", 0.3343, 0.1691, 0.0019], ["Ga", 0.4938, 0.4976, 0.9987], ["Ga", 0.6668, 0.8348, 0.0075], ["Ga", 0.4966, 0.0025, 0.001], ["Ga", 0.673, 0.3348, 0.9978], ["Ga", 0.833, 0.6762, 0.9985], ["Ga", 0.838, 0.1697, 0.0005], ["N", 0.1661, 0.6701, 0.0153], ["N", 0.3275, 0.9976, 0.0143], ["N", 0.1656, 0.1672, 0.0159], ["N", 0.3312, 0.5045, 0.0141], ["N", 0.4997, 0.8354, 0.0145], ["N", 0.5084, 0.3385, 0.014], ["N", 0.6614, 0.6641, 0.0141], ["N", 0.8336, 0.0009, 0.0151], ["N", 0.6685, 0.1674, 0.0138], ["N", 0.8386, 0.5066, 0.0108], ["N", 0.9987, 0.8364, 0.0149], ["N", 0.9995, 0.337, 0.0156], ["Ga", 0.1661, 0.6668, 0.0582], ["Ga", 0.3314, 0.999, 0.0582], ["Ga", 0.1664, 0.1665, 0.0588], ["Ga", 0.3333, 0.5011, 0.0579], ["Ga", 0.4981, 0.8332, 0.059], ["Ga", 0.502, 0.3344, 0.0578], ["Ga", 0.6661, 0.6642, 0.0587], ["Ga", 0.8354, 0.0019, 0.0591], ["Ga", 0.6673, 0.1674, 0.0578], ["Ga", 0.8348, 0.5009, 0.0565], ["Ga", 0.0004, 0.8339, 0.0581], ["Ga", 0.0003, 0.3348, 0.0586], ["N", 0.0, 0.5, 0.0726], ["N", 0.1667, 0.8333, 0.0726], ["N", 0.0, 0.0, 0.0726], ["N", 0.1667, 0.3333, 0.0726], ["N", 0.3333, 0.6667, 0.0726], ["N", 0.3333, 0.1667, 0.0726], ["N", 0.5, 0.5, 0.0726], ["N", 0.6667, 0.8333, 0.0726], ["N", 0.5, 0.0, 0.0726], ["N", 0.6667, 0.3333, 0.0726], ["N", 0.8333, 0.6667, 0.0726], ["N", 0.8333, 0.1667, 0.0726], ["Ga", 0.0, 0.5, 0.1164], ["Ga", 0.1667, 0.8333, 0.1164], ["Ga", 0.0, 0.0, 0.1164], ["Ga", 0.1667, 0.3333, 0.1164], ["Ga", 0.3333, 0.6667, 0.1164], ["Ga", 0.3333, 0.1667, 0.1164], ["Ga", 0.5, 0.5, 0.1164], ["Ga", 0.6667, 0.8333, 0.1164], ["Ga", 0.5, 0.0, 0.1164], ["Ga", 0.6667, 0.3333, 0.1164], ["Ga", 0.8333, 0.6667, 0.1164], ["Ga", 0.8333, 0.1667, 0.1164], ["N", 0.1667, 0.6667, 0.1308], ["N", 0.3333, 1.0, 0.1308], ["N", 0.1667, 0.1667, 0.1308], ["N", 0.3333, 0.5, 0.1308], ["N", 0.5, 0.8333, 0.1308], ["N", 0.5, 0.3333, 0.1308], ["N", 0.6667, 0.6667, 0.1308], ["N", 0.8333, 1.0, 0.1308], ["N", 0.6667, 0.1667, 0.1308], ["N", 0.8333, 0.5, 0.1308], ["N", 0.0, 0.8333, 0.1308], ["N", 1.0, 0.3333, 0.1308], ["Ga", 0.1667, 0.6667, 0.1746], ["Ga", 0.3333, 1.0, 0.1746], ["Ga", 0.1667, 0.1667, 0.1746], ["Ga", 0.3333, 0.5, 0.1746], ["Ga", 0.5, 0.8333, 0.1746], ["Ga", 0.5, 0.3333, 0.1746], ["Ga", 0.6667, 0.6667, 0.1746], ["Ga", 0.8333, 1.0, 0.1746], ["Ga", 0.6667, 0.1667, 0.1746], ["Ga", 0.8333, 0.5, 0.1746], ["Ga", 0.0, 0.8333, 0.1746], ["Ga", 1.0, 0.3333, 0.1746], ["N", 0.0, 0.5, 0.189], ["N", 0.1667, 0.8333, 0.189], ["N", 0.0, 0.0, 0.189], ["N", 0.1667, 0.3333, 0.189], ["N", 0.3333, 0.6667, 0.189], ["N", 0.3333, 0.1667, 0.189], ["N", 0.5, 0.5, 0.189], ["N", 0.6667, 0.8333, 0.189], ["N", 0.5, 0.0, 0.189], ["N", 0.6667, 0.3333, 0.189], ["N", 0.8333, 0.6667, 0.189], ["N", 0.8333, 0.1667, 0.189], ["Ga", 0.0, 0.5, 0.2328], ["Ga", 0.1667, 0.8333, 0.2328], ["Ga", 0.0, 0.0, 0.2328], ["Ga", 0.1667, 0.3333, 0.2328], ["Ga", 0.3333, 0.6667, 0.2328], ["Ga", 0.3333, 0.1667, 0.2328], ["Ga", 0.5, 0.5, 0.2328], ["Ga", 0.6667, 0.8333, 0.2328], ["Ga", 0.5, 0.0, 0.2328], ["Ga", 0.6667, 0.3333, 0.2328], ["Ga", 0.8333, 0.6667, 0.2328], ["Ga", 0.8333, 0.1667, 0.2328], ["N", 0.1667, 0.6667, 0.2472], ["N", 0.3333, 1.0, 0.2472], ["N", 0.1667, 0.1667, 0.2472], ["N", 0.3333, 0.5, 0.2472], ["N", 0.5, 0.8333, 0.2472], ["N", 0.5, 0.3333, 0.2472], ["N", 0.6667, 0.6667, 0.2472], ["N", 0.8333, 1.0, 0.2472], ["N", 0.6667, 0.1667, 0.2472], ["N", 0.8333, 0.5, 0.2472], ["N", 0.0, 0.8333, 0.2472], ["N", 1.0, 0.3333, 0.2472], ["H", 0.3333, 1.0, 0.27], ["H", 0.1667, 0.1667, 0.27], ["H", 0.3333, 0.5, 0.27], ["H", 0.5, 0.8333, 0.27], ["H", 0.6667, 0.6667, 0.27], ["H", 0.6667, 0.1667, 0.27], ["H", 0.8333, 0.5, 0.27], ["H", 0.0, 0.8333, 0.27], ["H", 1.0, 0.3333, 0.27], ["O", 0.5262, 0.399, 0.8599], ["Be", 0.8576, 0.7341, 0.7232], ["O", 0.3737, 0.1285, 0.8644], ["Be", 0.15, 0.3042, 0.8406], ["Be", 0.9413, 0.7138, 0.94], ["O", 0.9768, 0.5409, 0.8577], ["O", 0.3767, 0.6887, 0.6724], ["Be", 0.6514, 0.9442, 0.9106], ["Be", 0.9802, 0.2641, 0.6888], ["Zr", 0.146, 0.0898, 0.8866], ["O", 0.242, 0.0297, 0.9186], ["Be", 0.3035, 0.1782, 0.7929], ["Be", 0.8714, 0.0218, 0.8956], ["O", 0.5698, 0.1368, 0.8177], ["Be", 0.0114, 0.1569, 0.9468], ["Zr", 0.2334, 0.5318, 0.7015], ["O", 0.3738, 0.8826, 0.7397], ["O", 0.9939, 0.9602, 0.6703], ["O", 0.1252, 0.3631, 0.6698], ["O", 0.6595, 0.2392, 0.8751], ["O", 0.3026, 0.6164, 0.7432], ["Zr", 0.7384, 0.4001, 0.9152], ["Be", 0.8256, 0.3953, 0.6861], ["Be", 0.608, 0.176, 0.7478], ["O", 0.3447, 0.8765, 0.8001], ["O", 0.0797, 0.5188, 0.9587], ["O", 0.6352, 0.5051, 0.9135], ["Be", 0.926, 0.398, 0.7392], ["Be", 0.3557, 0.1754, 0.9298], ["Be", 0.0498, 0.8656, 0.6814], ["O", 0.5017, 0.3353, 0.7161], ["Be", 0.1757, 0.6816, 0.945], ["O", 0.3277, 0.7257, 0.96], ["O", 0.9926, 0.8377, 0.9153], ["O", 0.9092, 0.5617, 0.799], ["Be", 0.3744, 0.3883, 0.7458], ["O", 0.6811, 0.3733, 0.6711], ["O", 0.5951, 0.9197, 0.8223], ["O", 0.5124, 0.4926, 0.7622], ["Be", 0.6513, 0.08, 0.6926], ["O", 0.8149, 0.8544, 0.7147], ["O", 0.0522, 0.3411, 0.8584], ["O", 0.8492, 0.6678, 0.8493], ["O", 0.7874, 0.6633, 0.6622], ["O", 0.481, 0.0017, 0.9602], ["Be", 0.8198, 0.212, 0.9359], ["Zr", 0.0058, 0.7184, 0.8793], ["O", 0.1383, 0.9093, 0.8623], ["Be", 0.1375, 0.2149, 0.7847], ["O", 0.4473, 0.5417, 0.8994], ["Be", 0.7329, 0.7402, 0.6838], ["Be", 0.2479, 0.5021, 0.8043], ["O", 0.0095, 0.1581, 0.9102], ["O", 0.4123, 0.1496, 0.6693], ["Be", 0.0604, 0.4747, 0.8451], ["Be", 0.5402, 0.49, 0.8855], ["O", 0.1619, 0.3156, 0.9606], ["Be", 0.385, 0.2665, 0.848], ["Be", 0.5022, 0.1844, 0.8846], ["O", 0.3321, 0.4257, 0.715], ["Be", 0.3102, 0.3233, 0.9504], ["O", 0.692, 0.6036, 0.7085], ["O", 0.6389, 0.583, 0.8136], ["O", 0.6765, 0.0997, 0.9234], ["Be", 0.1342, 0.4288, 0.9435], ["Be", 0.0168, 0.2241, 0.734], ["O", 0.8164, 0.2131, 0.6748], ["O", 0.4833, 0.8543, 0.9117], ["O", 0.3689, 0.8798, 0.8597], ["O", 0.1199, 0.6784, 0.7677], ["O", 0.1799, 0.869, 0.6667], ["O", 0.982, 0.7506, 0.7042], ["Be", 0.4347, 0.8597, 0.9437], ["Be", 0.0286, 0.9378, 0.8058], ["O", 0.575, 0.1486, 0.7125], ["Be", 0.9282, 0.2431, 0.7854], ["Be", 0.6554, 0.2495, 0.8404], ["O", 0.1097, 0.7808, 0.9587], ["O", 0.8925, 0.1876, 0.9612], ["Be", 0.3052, 0.1355, 0.746], ["O", 0.5725, 0.7923, 0.7534], ["Be", 0.41, 0.9726, 0.7717], ["Be", 0.5705, 0.1331, 0.9401], ["Be", 0.4408, 0.8931, 0.8282], ["O", 0.9725, 0.136, 0.7062], ["O", 0.9095, 0.5834, 0.9191], ["O", 0.9893, 0.012, 0.9592], ["Be", 0.5899, 0.4322, 0.8276], ["Be", 0.6714, 0.5217, 0.6764], ["Be", 0.7416, 0.1685, 0.8905], ["Be", 0.9278, 0.99, 0.6978], ["O", 0.7456, 0.038, 0.8776], ["O", 0.204, 0.7645, 0.9098], ["Be", 0.2357, 0.7163, 0.7418], ["O", 0.51, 0.4748, 0.6673], ["O", 0.9458, 0.0002, 0.8667], ["O", 0.8219, 0.4218, 0.7214], ["Be", 0.3543, 0.8219, 0.8923], ["Be", 0.5401, 0.2527, 0.6917], ["Be", 0.0321, 0.6482, 0.6948], ["Be", 0.5192, 0.5617, 0.7931], ["Be", 0.1888, 0.8027, 0.7923], ["Be", 0.03, 0.3208, 0.8943], ["O", 0.2451, 0.0366, 0.72], ["Be", 0.2962, 0.9686, 0.8587], ["O", 0.8302, 0.7263, 0.9593], ["O", 0.2996, 0.282, 0.9152], ["O", 0.8795, 0.3063, 0.9067], ["Zr", 0.6761, 0.4833, 0.7436], ["O", 0.1806, 0.3426, 0.8071], ["O", 0.1695, 0.4348, 0.9104], ["Be", 0.5244, 0.5364, 0.9285], ["O", 0.2734, 0.2459, 0.7612], ["O", 0.9206, 0.3761, 0.7747], ["Be", 0.9711, 0.6957, 0.7769], ["O", 0.2386, 0.256, 0.8577], ["O", 0.1433, 0.0926, 0.8031], ["O", 0.5225, 0.9732, 0.6686], ["O", 0.7037, 0.308, 0.9566], ["O", 0.6518, 0.8061, 0.6677], ["Be", 0.1579, 0.8773, 0.9274], ["Zr", 0.7968, 0.9909, 0.8353], ["O", 0.0036, 0.1874, 0.7664], ["O", 0.8582, 0.8677, 0.8132], ["O", 0.651, 0.3087, 0.7705], ["O", 0.5077, 0.2047, 0.9186], ["Be", 0.2972, 0.4171, 0.9027], ["O", 0.139, 0.543, 0.8153], ["Be", 0.5159, 0.2117, 0.7951], ["Be", 0.0428, 0.5438, 0.7898], ["Zr", 0.3396, 0.9634, 0.6978], ["O", 0.0679, 0.8311, 0.7958], ["Be", 0.6843, 0.8556, 0.7289], ["Be", 0.7815, 0.7093, 0.8235], ["O", 0.7722, 0.9079, 0.9206], ["Be", 0.5384, 0.9125, 0.7433], ["O", 0.3416, 0.209, 0.9632], ["O", 0.1729, 0.6827, 0.7086], ["O", 0.0283, 0.3669, 0.7212], ["O", 0.6271, 0.9425, 0.7116], ["Be", 0.5369, 0.8374, 0.68], ["Be", 0.7939, 0.399, 0.7925], ["Be", 0.6436, 0.0619, 0.8016], ["O", 0.3863, 0.1062, 0.7721], ["O", 0.5893, 0.0449, 0.7662], ["O", 0.8183, 0.147, 0.8086], ["O", 0.4027, 0.5993, 0.7956], ["Be", 0.4308, 0.6698, 0.7641], ["O", 0.8475, 0.6701, 0.7551], ["O", 0.4394, 0.285, 0.8123], ["Be", 0.8756, 0.8772, 0.9399], ["Be", 0.8663, 0.5432, 0.8342], ["Be", 0.4386, 0.4087, 0.6967], ["O", 0.4506, 0.484, 0.9585], ["O", 0.9692, 0.5178, 0.6716], ["O", 0.7236, 0.3946, 0.8261]]}, "structure_after_r2scan": {"lattice_angstrom": [[9.567, 5.524, 0.0], [-9.567, 5.524, 0.0], [0.0, 0.0, 44.62]], "sites_fractional": [["Ga", 0.9973, 0.5028, 0.6305], ["Ga", 0.1696, 0.8353, 0.6261], ["Ga", 0.0022, 0.9983, 0.6298], ["Ga", 0.1607, 0.3349, 0.6304], ["Ga", 0.3405, 0.6691, 0.6305], ["Ga", 0.3465, 0.1653, 0.6317], ["Ga", 0.4978, 0.4979, 0.6273], ["Ga", 0.6673, 0.8284, 0.6268], ["Ga", 0.5023, 0.9984, 0.6277], ["Ga", 0.6675, 0.3379, 0.6288], ["Ga", 0.8298, 0.6674, 0.624], ["Ga", 0.829, 0.1696, 0.6316], ["N", 0.1696, 0.6653, 0.616], ["N", 0.3373, 0.9998, 0.6135], ["N", 0.1732, 0.1689, 0.6181], ["N", 0.3297, 0.4983, 0.6153], ["N", 0.5016, 0.8323, 0.6134], ["N", 0.5007, 0.3318, 0.6138], ["N", 0.66, 0.6632, 0.6111], ["N", 0.836, 0.004, 0.6163], ["N", 0.6659, 0.1692, 0.6153], ["N", 0.8337, 0.5001, 0.6133], ["N", 0.0018, 0.8345, 0.6131], ["N", 0.9938, 0.3336, 0.615], ["Ga", 0.1671, 0.6655, 0.5714], ["Ga", 0.3345, 0.001, 0.5703], ["Ga", 0.1686, 0.1676, 0.5723], ["Ga", 0.3327, 0.5, 0.5712], ["Ga", 0.4996, 0.8327, 0.5703], ["Ga", 0.5001, 0.3327, 0.5706], ["Ga", 0.665, 0.6661, 0.5689], ["Ga", 0.8341, 0.0015, 0.5715], ["Ga", 0.6671, 0.1674, 0.5711], ["Ga", 0.8334, 0.4991, 0.5702], ["Ga", 0.0004, 0.8341, 0.5699], ["Ga", 0.9986, 0.3332, 0.5714], ["N", 0.0, 0.5, 0.5563], ["N", 0.1667, 0.8333, 0.5563], ["N", 0.0, 0.0, 0.5563], ["N", 0.1667, 0.3333, 0.5563], ["N", 0.3333, 0.6667, 0.5563], ["N", 0.3333, 0.1667, 0.5563], ["N", 0.5, 0.5, 0.5563], ["N", 0.6667, 0.8333, 0.5563], ["N", 0.5, 0.0, 0.5563], ["N", 0.6667, 0.3333, 0.5563], ["N", 0.8333, 0.6667, 0.5563], ["N", 0.8333, 0.1667, 0.5563], ["Ga", 0.0, 0.5, 0.5124], ["Ga", 0.1667, 0.8333, 0.5124], ["Ga", 0.0, 0.0, 0.5124], ["Ga", 0.1667, 0.3333, 0.5124], ["Ga", 0.3333, 0.6667, 0.5124], ["Ga", 0.3333, 0.1667, 0.5124], ["Ga", 0.5, 0.5, 0.5124], ["Ga", 0.6667, 0.8333, 0.5124], ["Ga", 0.5, 0.0, 0.5124], ["Ga", 0.6667, 0.3333, 0.5124], ["Ga", 0.8333, 0.6667, 0.5124], ["Ga", 0.8333, 0.1667, 0.5124], ["N", 0.1667, 0.6667, 0.4981], ["N", 0.3333, 1.0, 0.4981], ["N", 0.1667, 0.1667, 0.4981], ["N", 0.3333, 0.5, 0.4981], ["N", 0.5, 0.8333, 0.4981], ["N", 0.5, 0.3333, 0.4981], ["N", 0.6667, 0.6667, 0.4981], ["N", 0.8333, 1.0, 0.4981], ["N", 0.6667, 0.1667, 0.4981], ["N", 0.8333, 0.5, 0.4981], ["N", 0.0, 0.8333, 0.4981], ["N", 1.0, 0.3333, 0.4981], ["Ga", 0.1667, 0.6667, 0.4542], ["Ga", 0.3333, 1.0, 0.4542], ["Ga", 0.1667, 0.1667, 0.4542], ["Ga", 0.3333, 0.5, 0.4542], ["Ga", 0.5, 0.8333, 0.4542], ["Ga", 0.5, 0.3333, 0.4542], ["Ga", 0.6667, 0.6667, 0.4542], ["Ga", 0.8333, 1.0, 0.4542], ["Ga", 0.6667, 0.1667, 0.4542], ["Ga", 0.8333, 0.5, 0.4542], ["Ga", 0.0, 0.8333, 0.4542], ["Ga", 1.0, 0.3333, 0.4542], ["N", 0.0, 0.5, 0.4398], ["N", 0.1667, 0.8333, 0.4398], ["N", 0.0, 0.0, 0.4398], ["N", 0.1667, 0.3333, 0.4398], ["N", 0.3333, 0.6667, 0.4398], ["N", 0.3333, 0.1667, 0.4398], ["N", 0.5, 0.5, 0.4398], ["N", 0.6667, 0.8333, 0.4398], ["N", 0.5, 0.0, 0.4398], ["N", 0.6667, 0.3333, 0.4398], ["N", 0.8333, 0.6667, 0.4398], ["N", 0.8333, 0.1667, 0.4398], ["Ga", 0.0, 0.5, 0.396], ["Ga", 0.1667, 0.8333, 0.396], ["Ga", 0.0, 0.0, 0.396], ["Ga", 0.1667, 0.3333, 0.396], ["Ga", 0.3333, 0.6667, 0.396], ["Ga", 0.3333, 0.1667, 0.396], ["Ga", 0.5, 0.5, 0.396], ["Ga", 0.6667, 0.8333, 0.396], ["Ga", 0.5, 0.0, 0.396], ["Ga", 0.6667, 0.3333, 0.396], ["Ga", 0.8333, 0.6667, 0.396], ["Ga", 0.8333, 0.1667, 0.396], ["N", 0.1667, 0.6667, 0.3816], ["N", 0.3333, 1.0, 0.3816], ["N", 0.1667, 0.1667, 0.3816], ["N", 0.3333, 0.5, 0.3816], ["N", 0.5, 0.8333, 0.3816], ["N", 0.5, 0.3333, 0.3816], ["N", 0.6667, 0.6667, 0.3816], ["N", 0.8333, 1.0, 0.3816], ["N", 0.6667, 0.1667, 0.3816], ["N", 0.8333, 0.5, 0.3816], ["N", 0.0, 0.8333, 0.3816], ["N", 1.0, 0.3333, 0.3816], ["H", 0.3333, 1.0, 0.3588], ["H", 0.1667, 0.1667, 0.3588], ["H", 0.3333, 0.5, 0.3588], ["H", 0.5, 0.8333, 0.3588], ["H", 0.6667, 0.6667, 0.3588], ["H", 0.6667, 0.1667, 0.3588], ["H", 0.8333, 0.5, 0.3588], ["H", 0.0, 0.8333, 0.3588], ["H", 1.0, 0.3333, 0.3588], ["Ga", 0.0102, 0.5017, 0.9976], ["Ga", 0.1592, 0.8278, 0.9992], ["Ga", 0.0027, 0.0004, 0.9997], ["Ga", 0.1643, 0.3308, 0.0021], ["Ga", 0.33, 0.6693, 0.9992], ["Ga", 0.3345, 0.1674, 0.0019], ["Ga", 0.4942, 0.4959, 0.9984], ["Ga", 0.6673, 0.8336, 0.0074], ["Ga", 0.4969, 0.0009, 0.0008], ["Ga", 0.6728, 0.3334, 0.9977], ["Ga", 0.8334, 0.6741, 0.9985], ["Ga", 0.8384, 0.1685, 0.0002], ["N", 0.1664, 0.6683, 0.0153], ["N", 0.3278, 0.9959, 0.0142], ["N", 0.166, 0.1658, 0.0158], ["N", 0.3319, 0.5028, 0.014], ["N", 0.5, 0.8342, 0.0145], ["N", 0.5084, 0.3372, 0.0141], ["N", 0.6617, 0.6627, 0.014], ["N", 0.8343, 0.0001, 0.0151], ["N", 0.6687, 0.166, 0.0138], ["N", 0.8393, 0.505, 0.0109], ["N", 0.999, 0.8348, 0.0149], ["N", 0.0002, 0.3353, 0.0154], ["Ga", 0.166, 0.6666, 0.0581], ["Ga", 0.3313, 0.9988, 0.058], ["Ga", 0.1664, 0.1664, 0.0587], ["Ga", 0.3332, 0.5008, 0.0577], ["Ga", 0.498, 0.8331, 0.0588], ["Ga", 0.5021, 0.3344, 0.0577], ["Ga", 0.6659, 0.6638, 0.0585], ["Ga", 0.8355, 0.002, 0.059], ["Ga", 0.6673, 0.1672, 0.0577], ["Ga", 0.8349, 0.5007, 0.0564], ["Ga", 0.0005, 0.8338, 0.058], ["Ga", 0.0004, 0.3347, 0.0584], ["N", 0.0, 0.5, 0.0726], ["N", 0.1667, 0.8333, 0.0726], ["N", 0.0, 0.0, 0.0726], ["N", 0.1667, 0.3333, 0.0726], ["N", 0.3333, 0.6667, 0.0726], ["N", 0.3333, 0.1667, 0.0726], ["N", 0.5, 0.5, 0.0726], ["N", 0.6667, 0.8333, 0.0726], ["N", 0.5, 0.0, 0.0726], ["N", 0.6667, 0.3333, 0.0726], ["N", 0.8333, 0.6667, 0.0726], ["N", 0.8333, 0.1667, 0.0726], ["Ga", 0.0, 0.5, 0.1164], ["Ga", 0.1667, 0.8333, 0.1164], ["Ga", 0.0, 0.0, 0.1164], ["Ga", 0.1667, 0.3333, 0.1164], ["Ga", 0.3333, 0.6667, 0.1164], ["Ga", 0.3333, 0.1667, 0.1164], ["Ga", 0.5, 0.5, 0.1164], ["Ga", 0.6667, 0.8333, 0.1164], ["Ga", 0.5, 0.0, 0.1164], ["Ga", 0.6667, 0.3333, 0.1164], ["Ga", 0.8333, 0.6667, 0.1164], ["Ga", 0.8333, 0.1667, 0.1164], ["N", 0.1667, 0.6667, 0.1308], ["N", 0.3333, 1.0, 0.1308], ["N", 0.1667, 0.1667, 0.1308], ["N", 0.3333, 0.5, 0.1308], ["N", 0.5, 0.8333, 0.1308], ["N", 0.5, 0.3333, 0.1308], ["N", 0.6667, 0.6667, 0.1308], ["N", 0.8333, 1.0, 0.1308], ["N", 0.6667, 0.1667, 0.1308], ["N", 0.8333, 0.5, 0.1308], ["N", 0.0, 0.8333, 0.1308], ["N", 1.0, 0.3333, 0.1308], ["Ga", 0.1667, 0.6667, 0.1746], ["Ga", 0.3333, 1.0, 0.1746], ["Ga", 0.1667, 0.1667, 0.1746], ["Ga", 0.3333, 0.5, 0.1746], ["Ga", 0.5, 0.8333, 0.1746], ["Ga", 0.5, 0.3333, 0.1746], ["Ga", 0.6667, 0.6667, 0.1746], ["Ga", 0.8333, 1.0, 0.1746], ["Ga", 0.6667, 0.1667, 0.1746], ["Ga", 0.8333, 0.5, 0.1746], ["Ga", 0.0, 0.8333, 0.1746], ["Ga", 1.0, 0.3333, 0.1746], ["N", 0.0, 0.5, 0.189], ["N", 0.1667, 0.8333, 0.189], ["N", 0.0, 0.0, 0.189], ["N", 0.1667, 0.3333, 0.189], ["N", 0.3333, 0.6667, 0.189], ["N", 0.3333, 0.1667, 0.189], ["N", 0.5, 0.5, 0.189], ["N", 0.6667, 0.8333, 0.189], ["N", 0.5, 0.0, 0.189], ["N", 0.6667, 0.3333, 0.189], ["N", 0.8333, 0.6667, 0.189], ["N", 0.8333, 0.1667, 0.189], ["Ga", 0.0, 0.5, 0.2328], ["Ga", 0.1667, 0.8333, 0.2328], ["Ga", 0.0, 0.0, 0.2328], ["Ga", 0.1667, 0.3333, 0.2328], ["Ga", 0.3333, 0.6667, 0.2328], ["Ga", 0.3333, 0.1667, 0.2328], ["Ga", 0.5, 0.5, 0.2328], ["Ga", 0.6667, 0.8333, 0.2328], ["Ga", 0.5, 0.0, 0.2328], ["Ga", 0.6667, 0.3333, 0.2328], ["Ga", 0.8333, 0.6667, 0.2328], ["Ga", 0.8333, 0.1667, 0.2328], ["N", 0.1667, 0.6667, 0.2472], ["N", 0.3333, 1.0, 0.2472], ["N", 0.1667, 0.1667, 0.2472], ["N", 0.3333, 0.5, 0.2472], ["N", 0.5, 0.8333, 0.2472], ["N", 0.5, 0.3333, 0.2472], ["N", 0.6667, 0.6667, 0.2472], ["N", 0.8333, 1.0, 0.2472], ["N", 0.6667, 0.1667, 0.2472], ["N", 0.8333, 0.5, 0.2472], ["N", 0.0, 0.8333, 0.2472], ["N", 1.0, 0.3333, 0.2472], ["H", 0.3333, 1.0, 0.27], ["H", 0.1667, 0.1667, 0.27], ["H", 0.3333, 0.5, 0.27], ["H", 0.5, 0.8333, 0.27], ["H", 0.6667, 0.6667, 0.27], ["H", 0.6667, 0.1667, 0.27], ["H", 0.8333, 0.5, 0.27], ["H", 0.0, 0.8333, 0.27], ["H", 1.0, 0.3333, 0.27], ["O", 0.525, 0.3809, 0.8611], ["Be", 0.858, 0.7327, 0.7237], ["O", 0.3711, 0.1148, 0.8642], ["Be", 0.1519, 0.2963, 0.8403], ["Be", 0.9381, 0.7059, 0.9396], ["O", 0.9774, 0.533, 0.8573], ["O", 0.3764, 0.6833, 0.6724], ["Be", 0.6514, 0.9373, 0.9101], ["Be", 0.9763, 0.2563, 0.6883], ["Zr", 0.1437, 0.0795, 0.8866], ["O", 0.2387, 0.022, 0.9191], ["Be", 0.2992, 0.1689, 0.7934], ["Be", 0.8712, 0.0146, 0.8951], ["O", 0.5696, 0.1296, 0.8173], ["Be", 0.0121, 0.1506, 0.9466], ["Zr", 0.2322, 0.5257, 0.7018], ["O", 0.3735, 0.8765, 0.7397], ["O", 0.9958, 0.9583, 0.6704], ["O", 0.1215, 0.3609, 0.6695], ["O", 0.6595, 0.2306, 0.8748], ["O", 0.3027, 0.61, 0.7435], ["Zr", 0.7378, 0.3911, 0.9153], ["Be", 0.8277, 0.4197, 0.6875], ["Be", 0.608, 0.1706, 0.7478], ["O", 0.3424, 0.8639, 0.7999], ["O", 0.0797, 0.5134, 0.9586], ["O", 0.6364, 0.4985, 0.9135], ["Be", 0.924, 0.3955, 0.7392], ["Be", 0.3546, 0.168, 0.9297], ["Be", 0.054, 0.8667, 0.6823], ["O", 0.5042, 0.3341, 0.716], ["Be", 0.175, 0.6759, 0.9451], ["O", 0.3274, 0.7197, 0.9599], ["O", 0.9904, 0.8299, 0.9153], ["O", 0.904, 0.5531, 0.7986], ["Be", 0.3707, 0.3777, 0.7458], ["O", 0.6822, 0.3748, 0.6715], ["O", 0.5916, 0.9092, 0.8224], ["O", 0.5059, 0.4855, 0.7627], ["Be", 0.6549, 0.0754, 0.6919], ["O", 0.8161, 0.8532, 0.7146], ["O", 0.0534, 0.3332, 0.858], ["O", 0.8438, 0.6551, 0.8498], ["O", 0.7864, 0.6608, 0.6627], ["O", 0.4805, 0.9953, 0.96], ["Be", 0.8235, 0.2034, 0.9349], ["Zr", 0.0019, 0.7077, 0.8793], ["O", 0.135, 0.898, 0.8625], ["Be", 0.1352, 0.2075, 0.7846], ["O", 0.4474, 0.5325, 0.8986], ["Be", 0.7344, 0.7404, 0.6841], ["Be", 0.2466, 0.4949, 0.8041], ["O", 0.0086, 0.1505, 0.9101], ["O", 0.4157, 0.1486, 0.6694], ["Be", 0.0586, 0.4648, 0.8445], ["Be", 0.5401, 0.4787, 0.8856], ["O", 0.1635, 0.3116, 0.9605], ["Be", 0.3815, 0.2526, 0.8481], ["Be", 0.5023, 0.1821, 0.8839], ["O", 0.3276, 0.4158, 0.7152], ["Be", 0.3115, 0.3187, 0.9502], ["O", 0.6904, 0.6021, 0.709], ["O", 0.6324, 0.5704, 0.8147], ["O", 0.6772, 0.095, 0.9233], ["Be", 0.1345, 0.4236, 0.9432], ["Be", 0.0188, 0.2239, 0.7339], ["O", 0.8139, 0.1905, 0.6738], ["O", 0.4837, 0.8474, 0.9118], ["O", 0.3628, 0.8635, 0.8595], ["O", 0.1157, 0.6683, 0.7672], ["O", 0.1812, 0.8645, 0.6672], ["O", 0.9838, 0.7506, 0.7049], ["Be", 0.4342, 0.853, 0.9436], ["Be", 0.0258, 0.9271, 0.8062], ["O", 0.579, 0.1467, 0.7124], ["Be", 0.9211, 0.2332, 0.7849], ["Be", 0.6558, 0.24, 0.8403], ["O", 0.108, 0.7741, 0.9587], ["O", 0.8945, 0.1837, 0.9611], ["Be", 0.2986, 0.1221, 0.7468], ["O", 0.5729, 0.7866, 0.7535], ["Be", 0.4081, 0.9636, 0.7719], ["Be", 0.5674, 0.1242, 0.9393], ["Be", 0.4344, 0.8744, 0.8281], ["O", 0.9791, 0.1348, 0.7064], ["O", 0.9078, 0.5755, 0.919], ["O", 0.9897, 0.0064, 0.9592], ["Be", 0.5884, 0.4208, 0.8286], ["Be", 0.6675, 0.5216, 0.677], ["Be", 0.7409, 0.1613, 0.8901], ["Be", 0.93, 0.9886, 0.6979], ["O", 0.7446, 0.0304, 0.8775], ["O", 0.2036, 0.7578, 0.9103], ["Be", 0.2352, 0.7091, 0.7419], ["O", 0.5077, 0.4731, 0.6675], ["O", 0.9448, 0.9923, 0.8665], ["O", 0.8243, 0.4288, 0.7222], ["Be", 0.3526, 0.8116, 0.8925], ["Be", 0.543, 0.251, 0.692], ["Be", 0.0378, 0.6523, 0.6949], ["Be", 0.5125, 0.5508, 0.7941], ["Be", 0.186, 0.7907, 0.7923], ["Be", 0.0307, 0.3144, 0.8938], ["O", 0.2448, 0.0304, 0.7197], ["Be", 0.293, 0.9554, 0.8587], ["O", 0.829, 0.7204, 0.9592], ["O", 0.2992, 0.2753, 0.9152], ["O", 0.8809, 0.2992, 0.9063], ["Zr", 0.673, 0.4823, 0.7446], ["O", 0.1864, 0.3363, 0.8072], ["O", 0.17, 0.4286, 0.9102], ["Be", 0.5255, 0.5309, 0.928], ["O", 0.271, 0.2356, 0.7612], ["O", 0.9128, 0.3653, 0.7744], ["Be", 0.9679, 0.6892, 0.7769], ["O", 0.237, 0.2447, 0.8577], ["O", 0.1379, 0.0827, 0.8029], ["O", 0.5205, 0.9676, 0.6685], ["O", 0.7024, 0.3071, 0.9569], ["O", 0.6518, 0.8032, 0.6676], ["Be", 0.1564, 0.8689, 0.9272], ["Zr", 0.7924, 0.9786, 0.8351], ["O", 0.0038, 0.1853, 0.7663], ["O", 0.8545, 0.855, 0.8136], ["O", 0.6468, 0.3036, 0.7701], ["O", 0.5058, 0.1967, 0.9182], ["Be", 0.2968, 0.4093, 0.9024], ["O", 0.1335, 0.5313, 0.8143], ["Be", 0.5127, 0.2025, 0.7953], ["Be", 0.0376, 0.5345, 0.7892], ["Zr", 0.3434, 0.9609, 0.6979], ["O", 0.0672, 0.8217, 0.7963], ["Be", 0.6852, 0.8524, 0.729], ["Be", 0.7765, 0.6969, 0.824], ["O", 0.7723, 0.9012, 0.9202], ["Be", 0.5376, 0.906, 0.7431], ["O", 0.3437, 0.205, 0.9631], ["O", 0.1743, 0.6779, 0.7087], ["O", 0.0241, 0.3629, 0.7209], ["O", 0.6254, 0.9368, 0.7116], ["Be", 0.5358, 0.8325, 0.6799], ["Be", 0.7893, 0.3901, 0.7922], ["Be", 0.6404, 0.0519, 0.8018], ["O", 0.3822, 0.0953, 0.7725], ["O", 0.5892, 0.039, 0.7661], ["O", 0.8156, 0.1351, 0.8085], ["O", 0.4014, 0.5952, 0.7962], ["Be", 0.4314, 0.6626, 0.7643], ["O", 0.8444, 0.6693, 0.7557], ["O", 0.436, 0.2746, 0.8127], ["Be", 0.8763, 0.8711, 0.9395], ["Be", 0.8647, 0.5339, 0.8342], ["Be", 0.4361, 0.4029, 0.6968], ["O", 0.4515, 0.4802, 0.9581], ["O", 0.9689, 0.523, 0.6715], ["O", 0.722, 0.3853, 0.8262]]}, "definitions": "The barrier for holes is the channel's valence edge less the insulator's, and that for electrons is the insulator's conduction edge less the channel's. By our own rule, the glass's valence edge passes over one filled level for every 20 anions, which in oxides usually puts it 0.2 to 0.7 eV under the highest, and with nitrogen can put it further. Its conduction edge passes over up to as many empty levels that are spread over fewer than ten atoms.", "run_times": ["r²SCAN and HSE06 on the channel's crystal (4 atoms): 11 s on 16 vCPUs (Intel Xeon).", "melt, quench and vibrations of the glass with PET-MAD, 6 runs (141 atoms): 2,813 to 4,764 s each on 4 vCPUs (AMD EPYC).", "r²SCAN relaxation of the glass in the DFT code, 6 runs (141 atoms): 96 to 371 s each on 16 vCPUs (AMD EPYC, Intel Xeon).", "levels of the glass in the DFT code, once with HSE06 and twice with dielectric-dependent PBE0, 6 runs (141 atoms): 132 to 295 s each on 16 vCPUs (AMD EPYC, Intel Xeon).", "melt and quench of the insulator on the channel with PET-MAD, 10 runs (324 atoms): 792 to 4,879 s each on 16 vCPUs (AMD EPYC, Intel Xeon).", "r²SCAN relaxation of the stack in the DFT code, 10 runs (414 atoms): 320 to 986 s each on 16 vCPUs (AMD EPYC, Intel Xeon)."]}